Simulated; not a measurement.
{"formula": "LiUAsN", "space_group": "P4/nmm", "property": "band gap", "method": {"name": "HSE06, without phonons or spin–orbit coupling", "program": "dft", "known_error": "In our tests HSE06 left no gap in two magnets that are measured to have one of about 1 eV or more."}, "notes": ["The calculation keeps the crystal's symmetry, so it could miss a gap that needs orbitals or charges to order, or atoms to pair.", "The remaining notes are on the crystal's structure and ground state.", "A partly filled 5f shell has several states in r²SCAN, and a calculation can end in one that is up to 0.1 eV per atom above the lowest, with another gap and another ranking of the magnetic orders. In our tests, r²SCAN's volumes for metals with moments on uranium ran from 4% too small to 7% too large. In our tests against measurement, r²SCAN bound U₂N₃ too strongly, by 0.12 to 0.15 eV per atom, though it had UN's formation energy right.", "DFT can miss strong correlation in the 5f bands of uranium, so the real states at the Fermi level may be quite different.", "r²SCAN can give a metal moments that are too large, or that the real one lacks, and can choose the wrong order."], "caution": "Some of these results are doubtful; see the notes after them.", "values": {"band_gap_eV": 0.0}, "structure": {"origin_choice": 2, "cell": {"a": 3.826, "c": 8.821}, "sites": [["Li", "2a", 0.75, 0.25, 0], ["U", "2c", 0.25, 0.25, 0.3647], ["As", "2c", 0.25, 0.25, 0.8071], ["N", "2b", 0.75, 0.25, 0.5]], "relaxed_in": "r²SCAN", "starting_structure": "a calculated one from the Alexandria database"}, "ground_state": {"method": "r²SCAN", "program": "dft", "energy_above_hull_meV_per_atom": 1, "band_gap_eV": 0.0, "band_gap_with_spin_orbit_eV": 0.0, "magnetic_order": "ferromagnetic"}, "notes_on_the_results": {"notes": ["It isn't counted as a half-metal in HSE06: the minority spin has a gap of 0.45 eV, but the Fermi level lies at or beyond its lower edge.", "HSE06's state is the lower of two that were found with the d or f orbitals filled differently, by 11 meV per atom.", "The remaining notes are on the crystal's structure and ground state.", "The ground state's moments on uranium are the spins alone, without the orbital moments that spin–orbit coupling brings. The real moments on uranium, and their order, may be quite different, and in many such metals they vanish.", "Spin–orbit coupling takes the ground state's density of states at the Fermi level from 0.44 to 0.53 per eV per atom."]}, "run_times": {"this_property": ["HSE06 single point with band energies, 2 runs (8 atoms, 147 k-points, bands at 12 k-points, spin-polarised): 6.5 to 18 min each on 16 vCPUs (Intel Xeon).", "PBEsol+U single point, 3 runs (8 atoms, 18 k-points, spin-polarised): 9 to 13 s each on 4 vCPUs (Intel Xeon), summing to 34 s.", "PBEsol+U search for the lowest filling of the orbitals (8 atoms, 18 k-points, spin-polarised, light settings): 2.2 min on 4 vCPUs (Intel Xeon).", "Together these used 6.7 vCPU-hours."]}}